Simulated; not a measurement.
{"formula": "KTlPu2Br8", "space_group": "P2/m", "property": "relaxed structure and formation energy", "method": {"name": "r²SCAN+U (U = 1 eV on Pu)", "program": "dft", "known_error": "On 18 oxides and halides of Np and Pu in our tests, each left out of the fit of its elements' energies, it missed measured formation enthalpies by 0.04 eV per atom on average, but, partly against estimated enthalpies, it put some halides 0.05 to 0.27 too low."}, "notes": ["A learned potential took the relaxation's first steps, and DFT finished it. No distortion of lower symmetry was looked for, except any that an order of spins or orbitals brings, so the crystal may be unstable against one.", "The values with spin–orbit coupling rest on a further run, with no atom moved and the spins started along c. All the others leave it out.", "The hull is built from a list of measured and predicted phases of these elements, in the same method. Most of those were relaxed by a learned potential and then loosely by DFT, which in a few left the potential's cell as it was.", "The energies of the metals with a U, and of O₂, F₂ and Cl₂, each have a shift that is fitted to measured formation enthalpies.", "The density takes Pu's mass number as 244.", "A label such as Br1 counts that element's sites, in the structure's order.", "The formation energy is relative to bcc K, hcp Tl, Pu's fitted energy and solid Br₂.", "Our list of phases has no other structure of this formula, so none was compared.", "The moments on plutonium are the spins alone, without the orbital moment, which opposes the spin and is usually as large or larger. The real moments on plutonium, and their order, may be quite different, or they may vanish. With five 5f electrons plutonium's real moment is about 1 μB at most, and with six it is zero, so a larger spin here doesn't mean a larger real moment.", "Plutonium has no stable isotope, so this crystal is radioactive.", "The formation energy isn't corrected for spin–orbit coupling.", "In our tests on NpO₂ and PuO₂, the gap in r²SCAN+U was 0.9 to 1.4 eV too narrow (against the measured gaps in McCleskey et al., J. Appl. Phys. 113, 013515, 2013).", "With spin–orbit coupling a gap in r²SCAN+U is usually too narrow, so it needn't be nearer the real one than the gap without.", "r²SCAN+U can choose the wrong magnetic order, or give one to a crystal that really has none."], "caution": "Some of these results are doubtful; see the notes after them.", "values": {"formation_energy_eV_per_atom": -1.796, "energy_above_hull_meV_per_atom": 55, "band_gap_eV": 1.93, "gap_is_direct": false, "least_direct_gap_eV": 1.95, "density_g_per_cm3": 4.83, "volume_Å3_per_atom": 39.29, "magnetic_order": "antiferromagnetic", "kind_of_order_is_decided_in_this_method": false, "net_moment_μB_per_formula_unit": 0.0, "band_gap_with_spin_orbit_eV": 1.79, "dimensions_of_bonding": 3, "is_polar": false, "nearest_neighbours_Å": {"Pu–Br": 2.82, "K–Br": 3.22, "Tl–Br": 3.25}, "neighbours": {"K": "6 Br (4 at 3.22 and 2 at 3.40 Å) [KBr₆ octahedron]", "Tl": "6 Br (4 at 3.25 and 2 at 3.42 Å) [TlBr₆ octahedron]", "Pu": "6 Br (2 at 2.82, 2 at 2.94 and 2 at 2.95 Å) [PuBr₆ octahedron, angles 80 to 100°]", "Br1": "2 Pu at 2.95 Å (99° apart) and 1 K at 3.40 Å", "Br2": "2 Pu at 2.94 Å (100° apart) and 1 Tl at 3.42 Å", "Br3": "1 Pu at 2.82 Å, 1 K at 3.22 Å and 1 Tl at 3.25 Å"}, "lowest_mixture_of_other_formulas": [{"formula": "PuBr3", "space_group": "C2/m", "share_of_atoms": 0.333, "formation_energy_eV_per_atom": -1.983, "structure_is_from": "the Materials Project"}, {"formula": "K2PuBr5", "space_group": "Pnma", "share_of_atoms": 0.333, "formation_energy_eV_per_atom": -2.038, "structure_is_by_analogy": true}, {"formula": "Tl2PuBr5", "space_group": "Pnma", "share_of_atoms": 0.333, "formation_energy_eV_per_atom": -1.531, "structure_is_from": "Alexandria"}], "energy_above_that_mixture_meV_per_atom": 55}, "structure": {"cell": {"a": 6.95, "b": 9.002, "c": 7.54, "beta": 91.85}, "sites": [["K", "1a", 0, 0, 0], ["Tl", "1b", 0, 0.5, 0], ["Pu", "2l", 0.5, 0.2497, 0.5], ["Br", "2m", 0.2709, 0, 0.632], ["Br", "2n", 0.2704, 0.5, 0.6292], ["Br", "4o", 0.2761, 0.2479, 0.1814]], "relaxed_in": "r²SCAN+U (U = 1 eV on Pu)", "before_relaxation": {"source": "a calculated one from the Alexandria database", "space_group": "P2/m", "cell": {"a": 7.073, "b": 8.906, "c": 7.637, "beta": 92.32}, "sites": [["K", "1a", 0, 0, 0], ["Tl", "1b", 0, 0.5, 0], ["Pu", "2l", 0.5, 0.25, 0.5], ["Br", "2m", 0.2744, 0, 0.6283], ["Br", "2n", 0.2739, 0.5, 0.6269], ["Br", "4o", 0.2785, 0.2492, 0.1845]]}}, "notes_on_the_results": {"notes": ["The lowest orders that were compared lie within 1 meV per magnetic atom of each other, so in this method the crystal would order only below about 10 K, if at all, unless other pairs of spins couple more strongly.", "Through its 6 Br, Tl shares corners with 8 Pu. Through its 6 Br, Pu shares edges with 2 Pu, and corners with 4 Tl. That count leaves out K.", "The magnetic order is undecided, since the lowest states are too close to rank with confidence.", "The gap depends on the order: in r²SCAN+U and on the same k-points, another state, with a net moment of 10.0 μB per formula unit, has a gap that is 0.25 eV narrower.", "Occupations of the f shells' natural orbitals, out of 1 for each spin, with U = 1 eV on Pu: Pu, majority 1.00 × 2, 0.99 × 3, 0.09, 0.06 and minority 0.05, 0.04, 0.03, 0.01 × 3, 0.00. These 5f orbitals are found without spin–orbit coupling, which would mix them, so the real states are combinations of them.", "The electrons with a U may settle in several states, and this is the lowest that a search found in this cell.", "The band gap is indirect, from the zone-boundary point k = (0, 0.5, 0) to the zone-boundary point k = (0.5, 0, −0.5). The least direct gap lies at the zone-boundary point k = (0, 0.5, 0). Here k is in the reciprocal axes of the conventional cell."]}, "run_times": {"relaxation_and_ground_state": ["The learned potential PET-OMat, first guess at the structure, which DFT may not use (12 atoms): 11 s on 4 vCPUs (AMD EPYC).", "r²SCAN+U single point, 8 runs (12 atoms, spin-polarised): from 54 s (12 k-points, light settings) to 1.9 min (24 k-points) on 4 vCPUs (Intel Xeon), summing to 11 min.", "r²SCAN+U single point, 14 runs (24 atoms, 12 k-points, spin-polarised, light settings): 13 to 52 s each on 16 vCPUs, summing to 6.6 min.", "r²SCAN+U search for the lowest filling of the orbitals, 2 runs (12 atoms, 8 k-points, spin-polarised, light settings): 44 to 46 s each on 4 vCPUs (Intel Xeon).", "r²SCAN+U relaxation, 3 runs (12 atoms, spin-polarised): from 1.9 min to 5.6 min (both of those: 90 k-points, 2 steps) on 16 vCPUs, summing to 11 min.", "r²SCAN+U single point with band energies, 3 runs (12 atoms, 90 k-points, spin-polarised): from 98 s (bands at 9 k-points) to 2.4 min (bands at 66 k-points) on 16 vCPUs (Intel Xeon), summing to 6.3 min.", "r²SCAN+U single point with band energies (12 atoms, 16 k-points, bands at 13 k-points, spin-polarised): 3.0 min on 4 vCPUs (Intel Xeon).", "r²SCAN+U+SOC single point with band energies, 2 runs (12 atoms, 16 k-points): 78 s (bands at 13 k-points) and 31 min (with a search for the band edges over many further k-points) on 16 vCPUs.", "Together these used 16 vCPU-hours."]}}